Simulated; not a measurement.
{"film": "Mo3Si", "face": "Mo₃Si(110)", "precursor": "MoCl4", "co_reactants": ["Si2Cl6", "H2"], "about": "A calculated cycle of thermal atomic layer deposition (ALD), in growth on one face of the film itself, so it says nothing of nucleation on another material. Its values are calculated, and use a measurement only where they say so. The precursor and the process may never have been tried, and volatility wasn't calculated. * marks an adsorbed species, (g) a gas and (s) a solid. Formulas show which atoms are joined, and no multiple bonds.", "caveat": "In rev-vdW-DF2's tests of this slab with Cl, CO and an adatom, a finer k-mesh than the energies' moved an energy of adsorption by up to 0.008 eV (0.5%), a wider cell (where the site was the same) by 0.005 eV (0.3%), and more held layers by 0.05 eV (3.1%), where the percentages are of those energies' mean size.", "series": ["Thermal ALD on Mo₃Si(110) with Si2Cl6 and then H2, in which the metal's precursor changes", "Thermal ALD on Mo₃Si(110) from MoCl4, in which the co-reactant changes", "Thermal ALD from MoCl4 and Si2Cl6 and then H2, in which the film or its face changes"], "conditions": "MoCl4 at 10 Pa for 2 s, then Si2Cl6 at 100 Pa for 10 s, then H2 at 100 Pa for 10 s, each followed by 5 s in vacuum. Single MoCl4 units are in equilibrium with larger molecules, which are taken to land as such units with no barrier.", "method": {"slab": "The slab was cut from the crystal at rev-vdW-DF2's lattice (a = 4.891 Å), and is 6.7 Å thick, with its lowest 44% of atoms held and Si outermost. In rev-vdW-DF2 it had the lowest surface energy of 15 endings of 5 low-index faces that aren't polar, each in its smallest cell, at chemical potentials midway between those of the film's equilibria with its two neighbouring solids.", "dft": "Plane-wave PAW DFT in our DFT code. Each adsorbed fragment and each step was calculated alone on a slab about 11 to 14 Å wide. Learned potentials proposed poses and paths, and rev-vdW-DF2 gave the structures and the adsorbates' harmonic vibrations. r²SCAN+rVV10, optB88-vdW and RPBE are single points on those. optB88-vdW is close kin to rev-vdW-DF2, so their agreement shows little. RPBE has no dispersion, and can leave a molecule unbound on those structures, which acts as a false barrier to its landing, so its kinetics means little for bulky precursors.", "network": "The steps were listed by rule: the loss of each ligand, the scissions of small fragments, chosen transfers of H and of ligands, and the ways to volatile products. A step outside that list may be faster. A metal complex or silane that any of our cycles doses is taken only in the pose in which it lands, even where a step makes it on the face. Some have a form that is lower by 0.2 to about 2 eV, so such a step can be far too slow.", "rates": "Harmonic transition-state theory, on the adsorbates' own modes less a saddle's lowest, with those under 50 cm⁻¹ raised to that, and ideal gases with their full entropy. There's no tunnelling, and equivalent paths count once. Diffusion and a molecule's landing in its adsorbed state are assumed to have no barrier. An atom joins or leaves a solid, with no barrier, as a bare adatom. On a flat face a lone one usually lies well above the solid, so the last ligand may leave more easily at a real step or island. A metal atom can also do so with one of the face's O, as at a kink, and in a further run with one halogen. Either can give etching, which may or may not be real. Where DFT's layers of a compound film's own elements, or of Al or Zn, gather into islands, atoms also pass straight between those and the solids, which can speed etching as well as growth, though a step's values are a lone adatom's. Other atoms first have to leave theirs.", "simulation": "Our own mean-field rate equations, with 15 sites a nm² and nothing fitted to measurements, ran from the clean face for up to 100 cycles. Residues can go on building up for thousands, so even a growth that isn't marked as still changing may later fall, or stop. By-products never return, one with a metal, Si or B but no C or H leaves no faster than its vapour pressure in that functional allows (where it isn't also a reactant, and the calculated solids and 100 Pa of O2 can make it up; RPBE's is often many powers of ten above the others', and can give false etching), and the face keeps its structure. In a cycle, residues stay on top and block the face, and a solid that their chemical potentials favour is only noted. The precursor was also run by itself, on the steps that all its cycles on this face share, and once more with its metal's carbides, nitrides, oxides and phosphides free to grow and one atomic layer of the film within reach. Any carbon of its own can also become graphite, with no barrier, in a third such run, and in no other. In those three its own O, and its N except on a nitride, are crowded as its other fragments are. No other solid has a surface of its own, so the model can miss the growth of an oxide that ends a real window. The cycles ended sooner only where they repeated exactly, or were very slow to integrate. Any others are marked as still changing if their deposit varied by over 5% plus 0.005 atoms a nm² in the last 30, unless they swing. A swing's mean can depend on the time steps. The metal and each calculated compound of the film's two elements can grow, with no barrier to nucleation or to mixing, though a bare metal atom reaches a compound only through its pure solid, and one atomic layer of the earlier film can react in each cycle, or in the whole of a reactant's run by itself. Many windows rest on that depth. Si or B that nothing takes up stays adsorbed, so its dose limits itself by assumption. Bare foreign adatoms that are under 1e-20 a site name no solid, unless the face also holds islands of them, or bare carbon chains.", "crowding": "A fragment's binding weakens as in DFT's layers of it, or of one with the same two or more atoms other than H, and steeply beyond the densest, which a small cell can make too sharp for a large ligand. Any other, and NH3, is raised by the layer's spreading pressure times its van der Waals footprint, and if it's volatile by at most its binding. Any attraction in DFT's layers is left out, unless single atoms gather into islands. A gas with a calculated vapour pressure counts as volatile above 1e-4 Pa, a sharp switch that can itself start or stop the growth. Only this cycle's own layers lend their curves, so another cycle on this face may crowd the same fragment differently. A molecule that may lie on top of the layer takes almost no room, so one that evaporates slowly can pile up past a layer. A metal complex's saddle is raised as its reactants are, and any other by the mean of its two sides. There are no hydrogen bonds between unlike species, so NH3 and H2O are hindered too much. In 5678 of our rev-vdW-DF2 calculations of a fragment or a saddle in a layer of another, made after this rule was chosen, the mean rise was 0.52 eV, and 0.80 eV by this rule, whose mean error was 0.50 eV (77% of the rises' mean size). 40% of those layers were of O, CO, Cl or F, and 75% on pure metals. A full layer can jam, since a step's products need their whole size in it, which can give a false lack of growth. Growth can be very sensitive to those sizes: making one residue 7% smaller cut one cycle's a hundredfold, and giving fragments that differ only in H their own sizes, in place of one, moved some onsets by over 200 K, in several functionals alike. The model also assumes that H crowds only H, that bare metal atoms crowd only each other, that a co-reactant's own O, N, halogen, Si, B, Al or Zn species crowd only each other (but for O beside a halide or oxide precursor), and that all the rest crowd each other. In DFT's layers those groups do crowd each other. The assumption stands in for a real layer's defects and for reactions on top of it, so the groups' amounts can add up to more than a real face holds. One further run has a single group."}, "checks_against_measurements": ["This model missed our pass mark against published processes (70% of each outcome right, and temperatures within 50 K, better than guessing their median and 75% in order). So did an earlier version, whose cases guided its changes. It ran at its own doses, on flat faces, and is fitted to no case, but wasn't built blind to any. Growth counted, self-limited or not, at any temperature that the paper tried, unless one foreign solid stayed favoured. The figures are rev-vdW-DF2's. Its new cases are too few for a pass. Of 6 processes that grew the metal, it grew it in 3, but all of those are just old cases with one more dose. In 6 that grew an oxide or a nitride, it grew no metal, but nothing else either. For 7 precursors, its temperatures of decomposition were a mean 219 K from the published ones (42% of the absolute temperature; +162 K with its sign), or 120 K (23%; +40 K) if their carbon can become graphite, against 85 K for guessing their median. Many of the published ones are only upper bounds, and one is disputed. On the old cases, which are no test of the changes, it grew the metal in 19 of the 24 that did (RPBE in 4, and rev-vdW-DF2 in 2 if every adsorbate crowds every other), and wrongly in 3 of the 11 that didn't. It was off by 78 K (16%; +58 K) in 18 lowest reported temperatures of growth, against 47 K for guessing, and by 267 K (50%; +255 K) in 8 of decomposition, or 126 K (24%; +37 K) with graphite, against 86 K. Temperatures outside 50 to 650 °C count as those ends, and without graphite 9 of the 15 precursors didn't decompose below 650 °C. Most of the processes that grew the metal burn the ligands of Ru, Rh or Ir, and none confirms the model's growth from a chloride, or of a silicide or an aluminide.", "Against the tabulated enthalpies of 26 whole reactions of 12 precursors (halides, carbonyls and RuO₄), for each molecule of precursor, the mean absolute error was 1.57 eV (47% of the mean size) in rev-vdW-DF2, 1.59 (47%) in r²SCAN+rVV10, 1.94 (57%) in optB88-vdW and 1.76 (52%) in RPBE. Every one was too far uphill in every method, so the methods' spread doesn't show this error. VASP repeated three of them in all but RPBE, and was a further 0.05 to 0.36 eV uphill (2% to 13% of the error). In rev-vdW-DF2, 93 differences between them of over 0.3 eV (5.1 on average) were 15% off, and 95% had the right sign. So rev-vdW-DF2 missed our pass mark (0.5 eV and 15%). For 3 that burn two precursors' ligands, the mean absolute error was 5.53 eV (8.9% of the mean size) in rev-vdW-DF2, 4.46 (7.1%) in r²SCAN+rVV10, 5.67 (9.1%) in optB88-vdW and 4.88 (7.8%) in RPBE. So rev-vdW-DF2 missed our pass mark (the same).", "Against 15 barriers of small molecules on Ru, Rh, Ir and NiAl, derived from measurements (three are those of functionals that match molecular beams, one of them RPBE), the mean absolute error was 0.41 eV (46% of the mean size) in rev-vdW-DF2, 0.50 (55%) in r²SCAN+rVV10, 0.35 (39%) in optB88-vdW and 0.16 (18%) in RPBE. On average rev-vdW-DF2 put the 7 from the gas 0.56 eV (77%) too low, the 5 splittings on the surface 0.29 eV (31%) too low and the 3 recombinations 0.28 eV (22%) too high. In rev-vdW-DF2, 29 differences between them of over 0.2 eV (0.87 on average) were 58% off, and 86% had the right sign. So rev-vdW-DF2 missed our pass mark (0.2 eV and 25%, with differences under 50% off and 85% right in sign). RPBE met it. Trends between faces are barely tested. No measured case had a halogen, a precursor or a large ligand, or was on Mo or a silicide.", "Against 9 binding energies of H, O and small molecules on Ru, Rh and Ir, derived from measurements, the mean absolute error was 0.33 eV (29% of the mean size) in rev-vdW-DF2, 0.49 (43%) in r²SCAN+rVV10, 0.33 (29%) in optB88-vdW and 0.29 (25%) in RPBE. In rev-vdW-DF2, all of them were too strong. RPBE's error is mostly that of NH₃ and two alkanes, which it binds too weakly or not at all. In rev-vdW-DF2, 7 differences between them of over 0.2 eV (0.61 on average) were 25% off, and 100% had the right sign. So rev-vdW-DF2 missed our pass mark (0.2 eV and 25%, with differences under 50% off and 85% right in sign). Trends between faces are barely tested. No measured case had a halogen, a precursor or a large ligand, or was on Mo or a compound."], "this_network": {"fragments": 27, "steps": {"with a saddle": 33, "with no saddle on their lowest proposed path": 1, "with an estimated top": 2, "dropped, since a fragment of theirs falls apart by itself": 1}, "layers": 7}, "how_steps_are_given": "Each functional's list is the reaction energy and the barrier (electronic, in eV), and log10 of the rate constant per second at 200, 300 and 400 °C. All are for the bare face, and count from reactants that lie apart, so crowding changes them. A rate is the constant times each reactant's coverage, and a landing's is for one site at its dose's pressure. The bonds and the prefactor are rev-vdW-DF2's, and the prefactor goes with the electronic barrier at 300 °C. The lists of fastest steps rank only scissions, chosen transfers and desorption, and not additions or most other reverse steps, which may be faster.", "cycle": {"simulation": "rev-vdW-DF2's at 175 °C", "outcome": "self-limited growth; a dose converts or removes nearly all of the main solid within reach, so the amounts may depend on that assumed depth", "its last cycle's balance for each Mo atom, to two figures, without traces but with side reactions, which an endless supply of gas can make huge": "MoCl4(g) + 0.27 Si2Cl6(g) + 2.2 H2(g) → 0.25 Mo3Si(s) + 0.25 Mo(s) + 0.28 SiCl4(g) + 4.5 HCl(g)", "route": "One closed route along that cycle's net flows, for one unit of Mo3Si. Others run beside it, so its net reaction needn't be the balance.", "net": {"reaction": "3 MoCl4(g) + 1/2 Si2Cl6(g) + 15/2 H2(g) → Mo3Si(s) + 15 HCl(g)", "electronic energy, and free energy at 200, 300 and 400 °C with each gas at 1 bar, in eV": {"rev-vdW-DF2": [2.33, -0.09, -0.61, -1.11], "r²SCAN+rVV10": [3.41, 0.98, 0.47, -0.04], "optB88-vdW": [3.66, 1.24, 0.72, 0.22], "RPBE": [2.84, 0.41, -0.1, -0.61]}, "agreement": "The functionals disagree on the sign at 300 °C, where they differ by up to 1.33 eV, or 280% of its mean size.", "by_other_methods": {"about": "Enthalpy at 298 K, partly from measurement. The gases and the solid's free atoms are in each method, in Gaussians, with rev-vdW-DF2's vibrations. The atoms condense by their elements' measured enthalpies of sublimation (CRC Handbook, 2000), and a compound forms from its elements in rev-vdW-DF2. It has no spin–orbit coupling, whose lowering of a heavy atom would put deposition further downhill. No rate or simulation uses it. Against the tabulated enthalpies of 12 reductions of gaseous halides and oxides by H₂, the mean absolute error was 0.46 eV (20% of the mean size) in ωB97M-V, 0.55 (23%) in ωB97M(2) and 0.35 (15%) in CCSD(T). So ωB97M-V missed our pass mark (0.5 eV and 15%). On the 26 reactions by which the slabs' methods were checked, the mean absolute error was 0.72 eV (21% of the mean size) in ωB97M-V, 0.85 (25%) in ωB97M(2) and 0.32 (9.4%) in CCSD(T). On the 3 that burn ligands, the mean absolute error was 1.68 eV (2.7% of the mean size) in ωB97M-V, 1.68 (2.7%) in ωB97M(2) and 0.32 (2.1%) in CCSD(T) (on the 1 that gave a value). No scored case had Rh or Ir.", "enthalpy_at_25_°C_eV": {"CCSD(T)": -1.13, "ωB97M-V": -0.82, "ωB97M(2)": -0.22}}}, "doses": [{"dose": "MoCl4", "sum": "Mo3Si(s) + 3 MoCl4(g) → 3 Mo(s) + 3 MoCl3* + SiCl3*", "steps": [{"step": "MoCl4(g) → MoCl4*", "times": "3", "rev-vdW-DF2": [-3.28, 0.0, 3.7, 3.7, 3.6], "r²SCAN+rVV10": [-2.98, 0.0, 3.7, 3.7, 3.6], "optB88-vdW": [-3.21, 0.0, 3.7, 3.7, 3.6], "RPBE": [-1.45, 0.0, 3.7, 3.7, 3.6]}, {"step": "MoCl4* → MoCl3* + Cl*, with no saddle by assumption", "times": "3", "note": "Many starts of MoCl4* fell apart as they relaxed on the learned potential PET-MAD, so the simulation lets it split and rejoin with no saddle, beside any path that has one. DFT didn't test that.", "reaction_energy_eV": {"rev-vdW-DF2": -0.46, "r²SCAN+rVV10": -0.47, "optB88-vdW": -0.4, "RPBE": -0.43}}, {"step": "Mo3Si(s) → 3 Mo(s) + Si*", "reaction_energy_eV": {"rev-vdW-DF2": 0.87, "r²SCAN+rVV10": 1.03, "optB88-vdW": 0.8, "RPBE": 0.95}}, {"step": "Cl* + Si* → SiCl*", "rev-vdW-DF2": [0.14, 0.37, 8.5, 9.2, 9.6], "r²SCAN+rVV10": [0.07, 0.43, 7.8, 8.7, 9.2], "optB88-vdW": [0.07, 0.35, 8.7, 9.4, 9.8], "RPBE": [-0.12, 0.26, 9.6, 10.1, 10.5], "bonds_at_the_saddle": "Si–Cl 2.30 Å", "log10_prefactor": 12.5}, {"step": "SiCl* + Cl* → SiCl2*", "rev-vdW-DF2": [-0.01, 0.41, 8.0, 8.8, 9.3], "r²SCAN+rVV10": [0.02, 0.48, 7.3, 8.2, 8.8], "optB88-vdW": [-0.05, 0.39, 8.2, 9.0, 9.5], "RPBE": [0.03, 0.33, 8.8, 9.5, 9.9], "bonds_at_the_saddle": "Cl–Si 2.25 Å", "log10_prefactor": 12.4}, {"step": "SiCl2* + Cl* → SiCl3*", "rev-vdW-DF2": [-0.09, 0.25, 10.3, 10.8, 11.1], "r²SCAN+rVV10": [-0.09, 0.33, 9.4, 10.0, 10.5], "optB88-vdW": [-0.14, 0.22, 10.6, 11.0, 11.3], "RPBE": [-0.15, 0.29, 9.8, 10.4, 10.8], "bonds_at_the_saddle": "Si–Cl 3.01 Å", "log10_prefactor": 12.9}]}, {"dose": "Si2Cl6", "sum": "1/2 Si2Cl6(g) → SiCl3*", "steps": [{"step": "Si2Cl6(g) → Si2Cl6*", "times": "1/2", "rev-vdW-DF2": [-0.66, 0.0, 4.7, 4.7, 4.6], "r²SCAN+rVV10": [-0.71, 0.0, 4.7, 4.7, 4.6], "optB88-vdW": [-0.74, 0.0, 4.7, 4.7, 4.6], "RPBE": [0.93, 0.93, -10.2, -8.2, -6.8]}, {"step": "Si2Cl6* → 2 SiCl3*", "times": "1/2", "note": "Its top isn't a converged saddle, but is held where a learned potential's was.", "rev-vdW-DF2": [-2.06, 0.08, 12.7, 12.8, 12.9], "r²SCAN+rVV10": [-1.88, 0.56, 7.5, 8.5, 9.2], "optB88-vdW": [-2.0, 0.24, 10.9, 11.3, 11.6], "RPBE": [-2.04, 0.69, 6.2, 7.4, 8.3], "log10_prefactor": 13.5}]}, {"dose": "H2", "sum": "3 Mo(s) + 3 MoCl3* + 2 SiCl3* + 15/2 H2(g) → 2 Mo3Si(s) + 15 HCl(g)", "steps": [{"step": "SiCl3* → SiCl2* + Cl*", "times": "2", "rev-vdW-DF2": [0.09, 0.33, 9.5, 10.1, 10.6], "r²SCAN+rVV10": [0.09, 0.42, 8.7, 9.4, 10.0], "optB88-vdW": [0.14, 0.35, 9.3, 10.0, 10.4], "RPBE": [0.15, 0.45, 8.3, 9.2, 9.7], "bonds_at_the_saddle": "Si–Cl 3.01 Å", "log10_prefactor": 13.1}, {"step": "MoCl3* → MoCl2* + Cl*", "times": "3", "note": "Its lowest proposed path had no saddle. Any further barrier is the height of a pose on that path over the lowest one.", "rev-vdW-DF2": [0.0, 0.2, 11.2, 11.7, 12.0], "r²SCAN+rVV10": [-0.02, 0.22, 11.0, 11.5, 11.9], "optB88-vdW": [0.01, 0.2, 11.2, 11.7, 12.0], "RPBE": [-0.05, 0.2, 11.2, 11.6, 12.0], "log10_prefactor": 13.4}, {"step": "MoCl2* → MoCl* + Cl*", "times": "3", "rev-vdW-DF2": [0.21, 0.35, 9.5, 10.2, 10.6], "r²SCAN+rVV10": [0.24, 0.43, 8.7, 9.4, 10.0], "optB88-vdW": [0.21, 0.33, 9.7, 10.3, 10.8], "RPBE": [-0.05, 0.15, 11.7, 11.9, 12.1], "bonds_at_the_saddle": "Mo–Cl 4.00 Å", "log10_prefactor": 13.2}, {"step": "SiCl2* → SiCl* + Cl*", "times": "2", "rev-vdW-DF2": [0.01, 0.42, 8.3, 9.1, 9.6], "r²SCAN+rVV10": [-0.02, 0.46, 7.8, 8.7, 9.3], "optB88-vdW": [0.05, 0.44, 8.1, 8.9, 9.5], "RPBE": [-0.03, 0.31, 9.5, 10.0, 10.4], "bonds_at_the_saddle": "Cl–Si 2.25 Å", "log10_prefactor": 12.7}, {"step": "H2(g) → H2*", "times": "15/2", "rev-vdW-DF2": [-0.38, 0.0, 5.8, 5.7, 5.7], "r²SCAN+rVV10": [-0.45, 0.0, 5.8, 5.7, 5.7], "optB88-vdW": [-0.32, 0.0, 5.8, 5.7, 5.7], "RPBE": [-0.16, 0.0, 4.8, 4.7, 4.7]}, {"step": "SiCl* → Cl* + Si*", "times": "2", "rev-vdW-DF2": [-0.14, 0.24, 10.0, 10.4, 10.7], "r²SCAN+rVV10": [-0.07, 0.36, 8.7, 9.3, 9.8], "optB88-vdW": [-0.07, 0.27, 9.6, 10.1, 10.5], "RPBE": [0.12, 0.39, 8.4, 9.1, 9.6], "bonds_at_the_saddle": "Si–Cl 2.30 Å", "log10_prefactor": 12.5}, {"step": "MoCl* → Mo* + Cl*", "times": "3", "rev-vdW-DF2": [0.91, 0.98, 1.8, 3.6, 4.9], "r²SCAN+rVV10": [1.0, 1.1, 0.5, 2.6, 4.0], "optB88-vdW": [0.93, 0.98, 1.8, 3.6, 4.9], "RPBE": [1.07, 1.15, 0.0, 2.1, 3.6], "bonds_at_the_saddle": "Mo–Cl 4.04 Å", "log10_prefactor": 12.3}, {"step": "H2* → 2 H*", "times": "15/2", "rev-vdW-DF2": [0.2, 0.24, 10.7, 11.1, 11.3], "r²SCAN+rVV10": [0.16, 0.26, 11.1, 11.4, 11.6], "optB88-vdW": [0.27, 0.27, 9.9, 10.4, 10.7], "RPBE": [0.3, 0.3, 9.7, 10.2, 10.6], "bonds_at_the_saddle": "H–H 1.39 Å", "log10_prefactor": 13.2}, {"step": "Cl* + H* → HCl*", "times": "15", "rev-vdW-DF2": [0.87, 0.92, 4.7, 6.5, 7.7], "r²SCAN+rVV10": [0.9, 0.96, 4.3, 6.1, 7.4], "optB88-vdW": [0.83, 0.88, 5.1, 6.8, 8.0], "RPBE": [0.72, 0.74, 6.5, 8.0, 9.1], "bonds_at_the_saddle": "Cl–H 1.33 Å", "log10_prefactor": 14.6}, {"step": "HCl* → HCl(g)", "times": "15", "rev-vdW-DF2": [0.29, 0.29, 11.6, 12.0, 12.2], "r²SCAN+rVV10": [0.32, 0.32, 11.2, 11.7, 12.0], "optB88-vdW": [0.3, 0.3, 11.5, 11.9, 12.2], "RPBE": [-0.12, 0.0, 13.0, 13.1, 13.1], "log10_prefactor": 14.5}, {"step": "Mo* → Mo(s)", "times": "3", "reaction_energy_eV": {"rev-vdW-DF2": -1.19, "r²SCAN+rVV10": -1.27, "optB88-vdW": -1.19, "RPBE": -1.09}}, {"step": "3 Mo(s) + Si* → Mo3Si(s)", "times": "2", "reaction_energy_eV": {"rev-vdW-DF2": -0.87, "r²SCAN+rVV10": -1.03, "optB88-vdW": -0.8, "RPBE": -0.95}}]}]}, "competing_reactions": {"fastest_steps_of_each_reactant_and_ligand": {"MoCl4*": [{"step": "MoCl4* → MoCl3* + Cl*, with no saddle by assumption", "values": "as above"}, {"step": "MoCl4* → MoCl3* + Cl*", "rev-vdW-DF2": [-0.46, 0.12, 11.7, 11.9, 12.1], "r²SCAN+rVV10": [-0.47, 0.12, 11.7, 11.9, 12.1], "optB88-vdW": [-0.4, 0.17, 11.1, 11.4, 11.7], "RPBE": [-0.43, 0.19, 10.9, 11.3, 11.5], "bonds_at_the_saddle": "Mo–Cl 2.88 Å", "log10_prefactor": 13.0}, {"step": "MoCl4* + Si* → MoCl3* + SiCl*", "rev-vdW-DF2": [-0.32, 0.56, 7.0, 8.1, 8.8], "r²SCAN+rVV10": [-0.39, 0.62, 6.4, 7.6, 8.4], "optB88-vdW": [-0.33, 0.57, 6.9, 8.0, 8.7], "RPBE": [-0.55, 0.41, 8.6, 9.4, 9.9], "bonds_at_the_saddle": "Mo–Cl 3.43 Å, Cl–Si 2.50 Å", "log10_prefactor": 13.0}, {"step": "MoCl4* → MoCl4(g)", "rev-vdW-DF2": [3.28, 3.28, -15.5, -9.6, -5.4], "r²SCAN+rVV10": [2.98, 2.98, -12.2, -6.9, -3.2], "optB88-vdW": [3.21, 3.21, -14.7, -9.0, -4.9], "RPBE": [1.45, 1.45, 4.1, 6.5, 8.3], "log10_prefactor": 19.3}], "Si2Cl6*": [{"step": "Si2Cl6* → 2 SiCl3*", "values": "as above"}, {"step": "Si2Cl6* → SiCl2SiCl3* + Cl*", "note": "Its top is the highest of several saddles.", "rev-vdW-DF2": [-1.39, 0.02, 11.9, 12.0, 12.0], "r²SCAN+rVV10": [-1.23, 0.07, 11.5, 11.6, 11.7], "optB88-vdW": [-1.33, 0.05, 11.6, 11.7, 11.8], "RPBE": [-1.27, 0.13, 10.8, 11.1, 11.2], "bonds_at_the_saddle": "Si–Cl 2.13 Å", "log10_prefactor": 12.2}, {"step": "Si2Cl6* → Si2Cl6(g)", "rev-vdW-DF2": [0.66, 0.66, 10.9, 11.9, 12.6], "r²SCAN+rVV10": [0.71, 0.71, 10.4, 11.5, 12.3], "optB88-vdW": [0.74, 0.74, 10.0, 11.2, 12.0], "RPBE": [-0.93, 0.0, 13.0, 13.1, 13.1], "log10_prefactor": 17.7}], "H2*": [{"step": "H2* → H2(g)", "rev-vdW-DF2": [0.38, 0.38, 11.6, 12.2, 12.5], "r²SCAN+rVV10": [0.45, 0.45, 10.9, 11.5, 12.0], "optB88-vdW": [0.32, 0.32, 12.2, 12.6, 12.9], "RPBE": [0.16, 0.16, 13.0, 13.1, 13.1], "log10_prefactor": 15.5}, {"step": "H2* → 2 H*", "values": "as above"}, {"step": "H2* + Cl* → HCl* + H*", "rev-vdW-DF2": [1.06, 1.06, 2.7, 4.7, 6.2], "r²SCAN+rVV10": [1.06, 1.12, 2.1, 4.0, 5.3], "optB88-vdW": [1.11, 1.11, 2.3, 4.3, 5.8], "RPBE": [1.02, 1.02, 3.2, 5.1, 6.5], "bonds_at_the_saddle": "H–H 1.17 Å, H–Cl 1.47 Å", "log10_prefactor": 14.1}]}, "the_precursor_alone": {"about": "One dose and purge of the precursor on the clean face at 400 °C, in rev-vdW-DF2's simulation.", "gases_given_off_less_taken_up_per_nm2": {"MoCl4(g)": -5.7, "SiCl4(g)": 3.8, "MoCl3(g)": 0.025}, "left_on_each_nm2": {"Cl*": 5.3, "MoCl3*": 0.68, "MoCl2*": 0.18}, "one_of_its_routes": "MoCl4(g) → Mo(s) + 4 Cl*", "steps": [{"step": "MoCl4(g) → MoCl4*", "values": "as above"}, {"step": "MoCl4* → MoCl3* + Cl*, with no saddle by assumption", "values": "as above"}, {"step": "MoCl3* → MoCl2* + Cl*", "values": "as above"}, {"step": "MoCl2* → MoCl* + Cl*", "values": "as above"}, {"step": "MoCl* → Mo* + Cl*", "values": "as above"}, {"step": "Mo* → Mo(s)", "values": "as above"}]}, "by_thermodynamics": {"about": "Each reactant's most favourable overall reaction by itself or with the film, whatever its rate, among the calculated solids and this network's gases, by rev-vdW-DF2's free energy at 300 °C.", "MoCl4": {"reaction": "1/5 Mo3Si(s) + MoCl4(g) → 8/5 MoCl2(s) + 1/5 SiCl4(g)", "electronic energy, and free energy at 200, 300 and 400 °C with each gas at 1 bar, in eV": {"rev-vdW-DF2": [-2.3, -1.29, -1.09, -0.89], "r²SCAN+rVV10": [-2.2, -1.19, -0.99, -0.8], "optB88-vdW": [-2.41, -1.4, -1.2, -1.01], "RPBE": [-1.04, -0.03, 0.17, 0.37]}, "agreement": "The functionals disagree on the sign at 300 °C, where they differ by up to 1.37 eV, or 159% of its mean size."}, "Si2Cl6": {"reaction": "5/8 Mo3Si(s) + Si2Cl6(g) → 3/8 Mo5Si3(s) + 3/2 SiCl4(g)", "electronic energy, and free energy at 200, 300 and 400 °C with each gas at 1 bar, in eV": {"rev-vdW-DF2": [-0.46, -0.73, -0.78, -0.82], "r²SCAN+rVV10": [-0.54, -0.81, -0.86, -0.91], "optB88-vdW": [-0.35, -0.62, -0.67, -0.72], "RPBE": [-0.49, -0.76, -0.81, -0.86]}, "agreement": "The functionals agree on the sign at 300 °C, where they differ by up to 0.19 eV, or 24% of its mean size."}, "H2": "none"}, "decomposition_in_the_gas": {"method": "Single points in Gaussian bases in our DFT code, on PBE0-D3(BJ) structures, for the single steps that a search with the learned potential OrbMol-v2 found likeliest. Saddles have transition-state theory's rates, and bonds that break without one a ceiling, from rejoining at every collision. The rates are for 10 Pa of the vapour in 100 Pa of N2, and are forward ones alone, so less is lost where the products rejoin. Surfaces, chains and routes of several steps aren't counted, and can be far faster. Against 5 measured rates of silanes' and aluminium alkyls' eliminations at high pressure, the rates were off by a mean factor of 18.1 in ωB97M-V, 19.8 in PBE0-D3(BJ) and 86.0 in r²SCAN-D4. As free-energy barriers, in ωB97M-V, 8 differences between them of over 0.2 eV (0.68 on average) were 29% off, and 100% had the right sign. So ωB97M-V missed our pass mark (tenfold, with differences under 50% off and 85% right in sign). No transition metal's rate was checked, nor the slowing at low pressure. These rates aren't in the simulation.", "MoCl4": {"fastest_at_400_°C": "MoCl4 → MoCl3 + Cl", "log10 of a ceiling on the calculated channels' forward rate per second at 200, 300 and 400 °C": {"ωB97M-V": [-19.1, -13.3, -9.4], "PBE0-D3(BJ)": [-20.2, -14.2, -10.2], "r²SCAN-D4": [-22.6, -16.1, -11.7], "ωB97M(2)": [-20.0, -14.1, -10.0], "CCSD(T)": [-18.8, -13.1, -9.2]}}, "Si2Cl6": {"fastest_at_400_°C": "Si2Cl6 → SiCl4 + SiCl2", "log10 of the calculated channels' forward rate per second at 200, 300 and 400 °C": {"ωB97M-V": [-7.2, -3.5, -1.0], "PBE0-D3(BJ)": [-7.7, -3.9, -1.3], "r²SCAN-D4": [-7.7, -4.0, -1.3], "ωB97M(2)": [-8.3, -4.4, -1.7], "CCSD(T)": [-8.8, -4.8, -2.1]}}, "H2": {"fastest_at_400_°C": "H2 → 2 H", "log10 of a ceiling on the calculated channels' forward rate per second at 200, 300 and 400 °C": {"ωB97M-V": [-39.8, -31.6, -25.8], "PBE0-D3(BJ)": [-38.0, -30.1, -24.5], "r²SCAN-D4": [-39.4, -31.3, -25.6], "ωB97M(2)": [-39.8, -31.6, -25.8], "CCSD(T)": [-40.2, -31.9, -26.1]}}}}, "simulated_growth": {"about": "Simulated every 25 °C. Growth is the metal's atoms a nm² in the last cycle, and counts from 0.15. It's unlimited, as in chemical vapour deposition, if it's over 30 or if a dose of the precursor by itself still deposits over a quarter as much after 200 to 1,900 s of it, on the shared steps, which lack any traps or routes that this cycle's add. That deposit may then still be changing, by tenfold or more. What one reactant deposits otherwise is named at about that share, and etching is a net loss of the metal. Such rates assume an endless supply of gas. Self-limited growth needn't be saturated, since the cycle may clear the residues that stop a reactant by itself. A window is where growth is self-limited, the metal's share of the deposit is within 9 at.% of the film's, the precursor doesn't go on depositing with its residues, and no foreign solid is named. One is named only if it's favoured at the end of every dose (in unlimited growth, of the precursor's), among the elements and the incomplete set of compounds, nearly all binary, that were calculated. The face also has to hold over one atom a nm² of each of its foreign elements, even if only in whole ligands, so a solid may be favoured within a window too. Of several, the one that gains most for each of its atoms is named, though another may be more stable. All four functionals put every checked deposition from a halide, a carbonyl or RuO4 too far uphill, by about half of its enthalpy's mean size, so a lack of growth, or etching, may be false even where they agree.", "doubt": "Up to 400 °C the film is etched as MoCl3 in only some functionals (350 to 400 °C in RPBE), so that may be their error. At 350 °C that gas's vapour pressure is about 1e-5 Pa in rev-vdW-DF2, 1e-5 Pa in r²SCAN+rVV10, 1e-6 Pa in optB88-vdW and 1e8 Pa in RPBE. In rev-vdW-DF2 at 175 to 400 °C a dose converts or removes nearly all of the main solid in the one layer within reach, so with a deeper reach it might go on. Whether rev-vdW-DF2 has a window rests on which adsorbates are assumed to crowd each other.", "rev-vdW-DF2": {"outcomes": {"50 °C": "no growth of Mo3Si, with solid MoCl2 favoured", "75 to 100 °C": "no growth of Mo3Si", "125 to 150 °C": "self-limited growth", "175 to 225 °C": "self-limited growth; a dose converts or removes nearly all of the main solid within reach, so the amounts may depend on that assumed depth", "250 to 600 °C": "self-limited growth, off the film's composition; a dose converts or removes nearly all of the main solid within reach, so the amounts may depend on that assumed depth", "625 to 650 °C": "self-limited growth; a dose converts or removes nearly all of the main solid within reach, so the amounts may depend on that assumed depth"}, "°C": [100, 150, 200, 250, 300, 350, 400], "Mo in a cycle": [0.037, 2.1, 4.5, 8.2, 12, 15, 14], "Si in a cycle": [0.013, 0.83, 1.4, 5.1, 21, 31, 28], "Mo from the precursor alone": [0.014, 0.011, 0.019, 0, 0, 0, -0.0062], "at_100_°C_where_the_cycles_give_no_growth": {"left_on_each_nm2": {"SiCl3*": 3.3, "MoCl3*": 2.6, "MoCl2*": 0.29, "Cl*": 0.13}, "most_limiting_step": "Cl* + H* → HCl*, in the dose and purge of H2. Its barrier on the bare face is 0.92 eV. Made ten times faster both ways, it raises the growth a few cycles later from 0.037 to 0.15, the most of 10 tried that pile up no residue. Over the last 20 of 200 more cycles the mean growth is 0.15 with that haste, and 0.037 without."}}, "r²SCAN+rVV10": {"outcomes": {"50 °C": "no growth of Mo3Si, with solid MoCl2 favoured", "75 to 125 °C": "no growth of Mo3Si", "150 to 200 °C": "self-limited growth; a dose converts or removes nearly all of the main solid within reach, so the amounts may depend on that assumed depth", "225 to 625 °C": "self-limited growth, off the film's composition; a dose converts or removes nearly all of the main solid within reach, so the amounts may depend on that assumed depth", "650 °C": "etching; a dose converts or removes nearly all of the main solid within reach, so the amounts may depend on that assumed depth"}, "°C": [100, 150, 200, 250, 300, 350, 400], "Mo in a cycle": [0.011, 0.86, 3.0, 6.6, 16, 17, 16], "Si in a cycle": [0, 0.41, 1.4, 6.0, 32, 33, 31], "Mo from the precursor alone": [0, 0, 0.019, 0.025, 0, -0.0056, -0.05], "at_125_°C_where_the_cycles_give_no_growth": {"left_on_each_nm2": {"SiCl3*": 2.5, "MoCl3*": 1.8, "MoCl2*": 1.2, "Cl*": 0.13}, "most_limiting_step": "Cl* + H* → HCl*, in the dose and purge of H2. Its barrier on the bare face is 0.96 eV. Made ten times faster both ways, it raises the growth a few cycles later from 0.1 to 0.29, the most of 11 tried that pile up no residue. Over the last 20 of 200 more cycles the mean growth is 0.29 with that haste, and 0.1 without."}}, "optB88-vdW": {"outcomes": {"50 to 75 °C": "no growth of Mo3Si, with solid MoCl2 favoured", "100 to 125 °C": "no growth of Mo3Si", "150 °C": "self-limited growth, off the film's composition", "175 to 250 °C": "self-limited growth; a dose converts or removes nearly all of the main solid within reach, so the amounts may depend on that assumed depth", "275 to 525 °C": "self-limited growth, off the film's composition; a dose converts or removes nearly all of the main solid within reach, so the amounts may depend on that assumed depth", "550 to 625 °C": "self-limited growth; a dose converts or removes nearly all of the main solid within reach, so the amounts may depend on that assumed depth", "650 °C": "etching; a dose converts or removes nearly all of the main solid within reach, so the amounts may depend on that assumed depth"}, "°C": [100, 150, 200, 250, 300, 350, 400], "Mo in a cycle": [0.024, 0.99, 3.6, 6.2, 11, 12, 12], "Si in a cycle": [-0.0088, 0.095, 0.77, 2.5, 9.3, 24, 23], "Mo from the precursor alone": [0, 0.012, 0.018, 0, 0, 0, -0.013], "earlier_cycles_that_did_grow_where_the_last_doesn't,_if_ten_or_more": {"125 °C": 66}, "at_125_°C_where_the_cycles_give_no_growth": {"left_on_each_nm2": {"SiCl3*": 3.1, "MoCl3*": 2.7, "Cl*": 0.25, "MoCl2*": 0.15}, "most_limiting_step": "Cl* + H* → HCl*, in the dose and purge of H2. Its barrier on the bare face is 0.88 eV. Made ten times faster both ways, it raises the growth a few cycles later from 0.15 to 0.38, the most of 7 tried that pile up no residue. Over the last 20 of 200 more cycles the mean growth is 0.45 with that haste, and 0.15 without."}}, "RPBE": {"outcomes": {"50 to 100 °C": "no growth of Mo3Si", "125 to 325 °C": "self-limited growth, off the film's composition", "350 to 425 °C": "etching", "450 to 650 °C": "etching; a dose converts or removes nearly all of the main solid within reach, so the amounts may depend on that assumed depth"}, "°C": [100, 150, 200, 250, 300, 350, 400], "Mo in a cycle": [0.059, 0.69, 1.1, 0.7, 0.4, -0.2, -1.8], "Si in a cycle": [0, 0, 0, 0, 0, -0.068, -0.6], "Mo from the precursor alone": [0, 0, 0, -0.008, -0.096, "etches all within reach", "etches all within reach"], "at_100_°C_where_the_cycles_give_no_growth": {"left_on_each_nm2": {"MoCl*": 4.3, "Cl*": 0.82}, "most_limiting_step": "MoCl* → Mo* + Cl*, in the dose and purge of Si2Cl6. Its barrier on the bare face is 1.15 eV. Made ten times faster both ways, it raises the growth a few cycles later from 0.059 to 0.14, the most of 4 tried that pile up no residue. Over the last 20 of 200 more cycles the mean growth is 0.12 with that haste, and 0.059 without. It makes a bare adatom, which real growth may not need."}}, "rev-vdW-DF2, if every adsorbate crowds every other": {"50 to 75 °C": "no growth of Mo3Si, with solid MoCl2 favoured", "100 to 125 °C": "no growth of Mo3Si", "150 to 475 °C": "self-limited growth, off the film's composition", "500 °C": "self-limited growth; a dose converts or removes nearly all of the main solid within reach, so the amounts may depend on that assumed depth", "525 to 650 °C": "etching; a dose converts or removes nearly all of the main solid within reach, so the amounts may depend on that assumed depth"}, "rev-vdW-DF2, if a metal atom can join or leave the film with one halogen, as at a kink": {"50 to 75 °C": "no growth of Mo3Si", "100 °C": "self-limited growth, off the film's composition", "125 to 225 °C": "self-limited growth; a dose converts or removes nearly all of the main solid within reach, so the amounts may depend on that assumed depth", "250 to 600 °C": "self-limited growth, off the film's composition; a dose converts or removes nearly all of the main solid within reach, so the amounts may depend on that assumed depth", "625 to 650 °C": "self-limited growth; a dose converts or removes nearly all of the main solid within reach, so the amounts may depend on that assumed depth"}}, "one_simulated_cycle": {"about": "Cycle 45 of rev-vdW-DF2's simulation at 175 °C, on each nm². Only the largest amounts are given.", "doses": [{"dose": "MoCl4", "gases_given_off_less_taken_up": {"MoCl4(g)": -3.7, "SiCl4(g)": 0.032}, "left_after_its_purge": {"SiCl3*": 3.0, "MoCl3*": 2.7, "Cl*": 0.46}, "change_in_solids": {"Mo(s)": 10, "Mo3Si(s)": -3.0}}, {"dose": "Si2Cl6", "gases_given_off_less_taken_up": {"SiCl4(g)": 0.93, "Si2Cl6(g)": -0.93, "MoCl4(g)": 0.26}, "left_after_its_purge": {"SiCl3*": 3.3, "MoCl3*": 2.4, "Cl*": 1.2}, "change_in_solids": {"Mo(s)": -1.8, "Mo3Si(s)": 0.61}}, {"dose": "H2", "gases_given_off_less_taken_up": {"HCl(g)": 15, "H2(g)": -7.6, "SiHCl3(g)": 0.029}, "left_after_its_purge": {"Cl*": 2.9, "MoCl2*": 0.051}, "change_in_solids": {"Mo(s)": -7.3, "Mo3Si(s)": 3.2}}]}, "simulated_window_up_to_400_°C": {"rev-vdW-DF2": "125 to 225 °C", "r²SCAN+rVV10": "150 to 200 °C", "optB88-vdW": "175 to 250 °C", "RPBE": "none", "agreement": "The functionals disagree on whether there is one.", "rev-vdW-DF2, if every adsorbate crowds every other": "none", "rev-vdW-DF2, if a metal atom can join or leave the film with one halogen, as at a kink": "125 to 225 °C", "caveat": "Within rev-vdW-DF2's window, a long dose of the precursor by itself favours solid MoCl2. It might go on decomposing on that solid, which the model can't show, so a real window may end far lower.", "solids_within_a_cycle": "At 175 °C rev-vdW-DF2 favours solid MoCl2 after MoCl4, by 0.11 eV an atom; and MoCl2 after Si2Cl6, by 0.06 eV an atom. The model keeps such atoms on top, for another dose to remove, so a real film may be less pure, or that solid.", "self-limited growth, without the window's other conditions": {"rev-vdW-DF2": "125 to 400 °C", "r²SCAN+rVV10": "150 to 400 °C", "optB88-vdW": "150 to 400 °C", "RPBE": "125 to 325 °C"}}}